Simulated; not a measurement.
{"formula": "RbK2UCl6", "space_group": "R3", "property": "orbital make-up of the electronic states", "method": {"name": "r²SCAN+U (U = 1 eV on uranium), with Löwdin's projections of the states", "program": "dft", "known_error": "We haven't tested it with a U on an f shell, and without a U another choice of orbitals often changes a share by 10 to 60% of itself, and typically moves a centre by 0.1 eV, or by 0.3 for an early metal's d and 0.7 for a metal's p."}, "notes": ["The DFT code projects the states on free atoms' orbitals, made orthogonal by Löwdin's method, and our own script averages over energy, so counts and shares are approximate.", "A shell's centre is the mean energy of the middle 80% of its filled states, over all its element's atoms, and its marks are the means around their 10% and 90% points. Its count includes its share of the bonds, so a formally empty shell has one too.", "Energies are from the valence-band top, and states are counted down to −12 eV, or −17 for Rb 4p, K 3p, U 6d and Cl 3p. A shell may have gaps between its marks, so its centre is a mean and needn't be a level. Weight in a distant band can pull a mark far out, and the centre too.", "The U lowers the filled states of the shell that it acts on and raises the empty ones, so these figures depend on its size.", "In reality the 5f states of U are much changed by spin–orbit coupling and by correlation, which are left out, so their figures are only a rough guide.", "The shares of the highest filled and the lowest empty state are means over any states that are degenerate with them. Those within 0.3 eV can differ, since a flatter band nearby can outweigh that state.", "The rest of the states lies in shells that aren't named, such as most elements' outer s, or in no orbital, as between the atoms. At the lowest empty state it is so large that the named shells are a poor description. Most metals' empty p shells aren't projected on, so their neighbours' counts and shares take in part of that weight.", "The d shell of U is wide enough to take in part of the neighbours' states, so its weight in the filled states can be too high.", "These states are calculated without spin–orbit coupling, which would split Rb 4p.", "The remaining notes are on the crystal's structure and ground state.", "The ground state's moments on uranium are the spins alone, without the orbital moments that spin–orbit coupling brings. The real moments on uranium, and their order, may be quite different, or they may vanish.", "In our tests on UO₂, CeO₂ and CeF₃, the gap in r²SCAN+U was about 1 to 3 eV too narrow (against the measured gaps in Chen and Kaltsoyannis, J. Phys. Chem. C 126, 11426, 2022; Lukens et al., Chemical Science, 2023; and Itoh et al., Journal of Luminescence, 2009).", "With spin–orbit coupling a gap in r²SCAN+U is usually too narrow, so it needn't be nearer the real one than the gap without.", "r²SCAN+U can choose the wrong magnetic order, or give one to a crystal that really has none."], "caution": "The crystal's structure or ground state is in some doubt; see the notes after the results.", "structure": {"cell": {"a": 7.814, "c": 20.325}, "sites": [["Rb", "3a", 0, 0, 0], ["K", "3a", 0, 0, 0.2067], ["K", "3a", 0, 0, 0.7178], ["U", "3a", 0, 0, 0.5111], ["Cl", "9b", 0.0463, 0.3423, 0.1084], ["Cl", "9b", 0.0626, 0.672, 0.2654]], "relaxed_in": "r²SCAN+U (U = 1 eV on uranium)", "starting_structure": "a calculated one from the Alexandria database"}, "values": {"filled_shells": {"Rb 4p": {"electrons_per_atom": 6.0, "centre_eV": -11.47, "lower_mark_eV": -11.5, "upper_mark_eV": -11.4}, "K 3p": {"electrons_per_atom": 6.0, "centre_eV": -14.24, "lower_mark_eV": -14.3, "upper_mark_eV": -14.1}, "U 6d": {"electrons_per_atom": 1.6, "centre_eV": null, "lower_mark_eV": null, "upper_mark_eV": -4.2}, "U 5f": {"electrons_per_atom": 3.2, "centre_eV": -0.07, "lower_mark_eV": -2.1, "upper_mark_eV": 0.0}, "Cl 3p": {"electrons_per_atom": 5.6, "centre_eV": -3.94, "lower_mark_eV": -4.7, "upper_mark_eV": -3.4}}, "shares_within_0.3_eV_of_the_valence_band_top_percent": {"U 5f": 96, "Cl 3p": 4, "the rest": 1}, "shares_within_0.3_eV_of_the_conduction_band_bottom_percent": {"U 5f": 86, "U 6d": 4, "Cl 3p": 4, "the rest": 7}, "shares_of_the_highest_filled_state_percent": {"U 5f": 96, "Cl 3p": 4}, "shares_of_the_lowest_empty_state_percent": {"U 5f": 22, "Cl 3p": 1, "the rest": 76}, "other_spins_edge_below_the_valence_band_top_eV": 3.37, "other_spins_edge_above_the_conduction_band_bottom_eV": 0.12, "top_and_bottom_have_opposite_spins": false}, "ground_state": {"method": "r²SCAN+U", "program": "dft", "energy_above_hull_meV_per_atom": 38, "magnetic_order": "ferromagnetic", "kind_of_order_is_decided_in_this_method": false}, "notes_on_the_results": {"notes": ["Part of U 6d lies far down, among the s bands, which pull its lower mark down to −16.2 eV, and can pull its centre too, which comes out at −6.51 eV, so neither is given as a value.", "The highest energy at which Rb 4p holds most of the states is −11.40 eV, and the next band begins 6.35 eV above that. The highest energy at which K 3p holds most of the states is −14.10 eV, and the next band begins 2.60 eV above that.", "The remaining notes are on the crystal's structure and ground state.", "The magnetic order is undecided, since the lowest states are too close to rank with confidence. The spins lie 7.8 Å or more apart and hardly couple, so they would be paramagnetic at all but the lowest temperatures.", "The electrons with a U may settle in several states, and this is the lowest that a search found in this cell."]}, "run_times": {"this_property": ["r²SCAN+U single point with density of states (10 atoms, 4×4×4 k-mesh, 9×9×9 k-mesh for the density of states, spin-polarised): 79 s on 16 vCPUs (Intel Xeon)."]}}